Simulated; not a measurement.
{"material": "amorphous Si₀.₈Ge₀.₂O₂ on 4H-SiC", "family": "amorphous insulators on GaN and silicon carbide", "design": {"channel": "4H-SiC", "host": "Si", "guest": "Ge", "share": 0.2, "nitrogen": 0}, "what": "one cell of amorphous Si₀.₈Ge₀.₂O₂", "formula": "Ge8O80Si32", "method": "Quenched from the melt with the learned potential PET-MAD, which also gave the vibrations, and relaxed with its cell in r²SCAN (our DFT code). The gap with vibrations is from one snapshot, so its difference from the gap at rest is noisy. A gap is at Γ. It passes over one filled level for every 20 anions, and up to as many empty ones that are spread over fewer than ten atoms. The optical permittivity is from r²SCAN in VASP.", "check_against_measurements": {"summary": "Barriers for holes were compared with 18 photoemission values from three groups, mostly of simple oxides on GaN. A change of insulator within one group's values was 0.63 eV off, against 1.03 eV for predicting no change, but among the metal oxides alone it was hardly better than predicting no change. Barriers for electrons failed the same check (1.6 eV off, no better than no change), and oxynitrides, the interface's own dipole and the other properties are unchecked.", "properties": {"barrier for holes": {"bar": "missed, with an error in a change of 0.63 eV, where 0.5 was allowed and predicting no change gives 1.03", "least_change_taken_as_resolved": "0.65 eV"}}, "failed": {"barrier for electrons": "an error in a change of 1.63 eV, against a bar of 0.50 and 1.60 for predicting no change"}}, "known_limit": "Against 12 measured cases on GaN and SiC, ten of this method's conduction edges were within about 0.8 eV, as often high as low. MgO's was about 3 eV too low, and that of an oxide of Al and Ti 1.5 eV too high. So a change in the barrier for electrons between insulators was no better than predicting none.", "caveats": ["By our own rule, a cell is partly crystallised if its cations' strongest Bragg peak is over half a perfect crystal's. Glassy ones have 0.15 to 0.4 of it, and some lie between.", "The hybrid's gaps of these glasses can miss those of real films by about 2 eV either way. Silica's is 9.9 eV against a measured 8.9 (Afanas'ev and Stesmans, 2000), and MgO's barriers on GaN are 2.3 eV for holes and 0.1 for electrons, against a measured 1.2 and 2.8 (Supardan and colleagues, 2019)."], "quench_ps": 13.8, "partly_crystallised": false, "density_g_cm3": 2.585, "optical_permittivity_zz": 2.24, "gap_ev": {"r2scan": 4.848, "hse06": 6.093, "dielectric_dependent_pbe0": 9.045, "dielectric_dependent_pbe0_with_vibrations": 8.475}, "cations": {"Ge": {"anions_around": 4.0, "median_bond_angstrom": 1.755}, "Si": {"anions_around": 4.0, "median_bond_angstrom": 1.622}}, "largest_force_left_ev_angstrom": 0.047, "structure_from_learned_potential": {"lattice_angstrom": [[12.061, 0.0, 0.0], [0.0, 12.061, 0.0], [0.0, 0.0, 12.061]], "sites_fractional": [["O", 0.7445, 0.1608, 0.3218], ["O", 0.2265, 0.1848, 0.6178], ["O", 0.7591, 0.6123, 0.6896], ["O", 0.4366, 0.4594, 0.6803], ["O", 0.292, 0.6376, 0.2221], ["Si", 0.138, 0.8915, 0.405], ["Ge", 0.878, 0.525, 0.6888], ["O", 0.884, 0.5767, 0.2105], ["O", 0.4959, 0.3141, 0.4183], ["O", 0.9544, 0.6634, 0.3935], ["O", 0.4316, 0.7479, 0.39], ["O", 0.6576, 0.8482, 0.9934], ["Si", 0.6827, 0.9466, 0.6698], ["O", 0.986, 0.6228, 0.9407], ["Ge", 0.9988, 0.1967, 0.7228], ["O", 0.0062, 0.5936, 0.6842], ["Ge", 0.6083, 0.3751, 0.488], ["O", 0.2838, 0.3376, 0.7639], ["O", 0.3627, 0.6185, 0.5411], ["Si", 0.3902, 0.8656, 0.1102], ["Si", 0.2478, 0.224, 0.3076], ["O", 0.3349, 0.2734, 0.2217], ["Si", 0.6541, 0.6891, 0.7332], ["Si", 0.9957, 0.6203, 0.2738], ["Si", 0.3847, 0.5321, 0.969], ["O", 0.4774, 0.381, 0.1217], ["O", 0.7994, 0.8067, 0.411], ["O", 0.9616, 0.1061, 0.2981], ["Si", 0.5424, 0.4961, 0.1456], ["O", 0.3276, 0.17, 0.4015], ["O", 0.6209, 0.0487, 0.0598], ["O", 0.199, 0.7191, 0.004], ["O", 0.1377, 0.7641, 0.6268], ["Si", 0.9537, 0.9641, 0.0197], ["O", 0.561, 0.509, 0.5138], ["Si", 0.3006, 0.7482, 0.9193], ["O", 0.5096, 0.561, 0.2605], ["O", 0.0654, 0.3206, 0.6731], ["O", 0.5475, 0.141, 0.2288], ["O", 0.6598, 0.8252, 0.7253], ["Si", 0.4481, 0.1926, 0.4549], ["Si", 0.8417, 0.0487, 0.8143], ["Si", 0.018, 0.7268, 0.6744], ["Si", 0.7379, 0.9236, 0.4293], ["O", 0.8351, 0.0141, 0.4494], ["Si", 0.1757, 0.4043, 0.0416], ["O", 0.487, 0.5723, 0.0477], ["O", 0.2682, 0.8531, 0.1664], ["O", 0.9459, 0.0115, 0.8925], ["O", 0.2618, 0.7949, 0.8028], ["Si", 0.7152, 0.733, 0.9559], ["O", 0.8684, 0.1781, 0.7795], ["Si", 0.0791, 0.3977, 0.2893], ["Si", 0.9603, 0.751, 0.9122], ["Si", 0.336, 0.7419, 0.4847], ["O", 0.5413, 0.6536, 0.6701], ["O", 0.6417, 0.6657, 0.8663], ["O", 0.8279, 0.9646, 0.0703], ["O", 0.34, 0.824, 0.5922], ["O", 0.1114, 0.9364, 0.2813], ["Si", 0.2384, 0.8377, 0.6806], ["Ge", 0.8636, 0.3635, 0.4502], ["O", 0.6453, 0.2849, 0.5999], ["Si", 0.472, 0.5615, 0.6005], ["O", 0.0152, 0.8636, 0.4465], ["O", 0.4261, 0.4272, 0.8976], ["O", 0.4767, 0.7809, 0.1695], ["O", 0.8645, 0.4667, 0.0285], ["O", 0.915, 0.7587, 0.5933], ["O", 0.0324, 0.033, 0.1029], ["Si", 0.9198, 0.7731, 0.4601], ["O", 0.1678, 0.3219, 0.3569], ["O", 0.4439, 0.1857, 0.0434], ["O", 0.2228, 0.7849, 0.4162], ["Si", 0.7104, 0.971, 0.0044], ["Si", 0.7941, 0.5438, 0.1142], ["O", 0.0896, 0.5297, 0.3055], ["O", 0.9523, 0.3744, 0.3336], ["Ge", 0.4271, 0.6803, 0.261], ["O", 0.3624, 0.6341, 0.8867], ["O", 0.0131, 0.7849, 0.7944], ["O", 0.1693, 0.1378, 0.2428], ["O", 0.8763, 0.4368, 0.5746], ["O", 0.0161, 0.0864, 0.6264], ["Si", 0.067, 0.0527, 0.2319], ["Ge", 0.1989, 0.7264, 0.1505], ["O", 0.4233, 0.9915, 0.1301], ["Si", 0.1847, 0.2639, 0.7193], ["Ge", 0.5551, 0.1899, 0.6688], ["Si", 0.8609, 0.1274, 0.3842], ["Si", 0.6276, 0.0931, 0.3232], ["O", 0.6053, 0.0566, 0.6998], ["O", 0.8951, 0.4567, 0.8168], ["O", 0.8288, 0.7684, 0.893], ["O", 0.663, 0.9617, 0.3235], ["Si", 0.38, 0.2899, 0.0981], ["O", 0.6774, 0.4816, 0.1464], ["O", 0.2073, 0.9657, 0.6982], ["Si", 0.9571, 0.4909, 0.9328], ["O", 0.6643, 0.9219, 0.5398], ["O", 0.2668, 0.5061, 0.0342], ["O", 0.1081, 0.3818, 0.1573], ["O", 0.436, 0.1816, 0.5878], ["O", 0.5001, 0.2656, 0.7807], ["Ge", 0.1573, 0.0593, 0.6015], ["O", 0.7276, 0.3914, 0.4068], ["O", 0.2659, 0.3043, 0.0241], ["O", 0.8102, 0.9792, 0.7035], ["O", 0.885, 0.2226, 0.4768], ["Si", 0.508, 0.0913, 0.1115], ["O", 0.3828, 0.8364, 0.9789], ["O", 0.1199, 0.1844, 0.8107], ["Si", 0.414, 0.37, 0.7775], ["O", 0.7325, 0.0361, 0.8894], ["O", 0.1829, 0.9983, 0.4736], ["O", 0.5492, 0.1058, 0.4315], ["O", 0.0636, 0.7117, 0.1997], ["O", 0.7505, 0.6593, 0.0608], ["O", 0.9991, 0.8376, 0.0072], ["O", 0.0743, 0.4238, 0.9525]]}, "structure_after_r2scan": {"lattice_angstrom": [[11.499, 0.259, -0.273], [0.259, 12.407, -0.188], [-0.273, -0.188, 12.443]], "sites_fractional": [["O", 0.7415, 0.1595, 0.3104], ["O", 0.2235, 0.1724, 0.6251], ["O", 0.7613, 0.6295, 0.6903], ["O", 0.4306, 0.4642, 0.6916], ["O", 0.2963, 0.6504, 0.2183], ["Si", 0.1463, 0.8929, 0.4122], ["Ge", 0.8764, 0.5299, 0.6785], ["O", 0.8859, 0.5851, 0.1946], ["O", 0.4747, 0.3273, 0.4423], ["O", 0.9625, 0.6798, 0.3744], ["O", 0.4448, 0.7315, 0.4036], ["O", 0.6486, 0.8616, 0.9948], ["Si", 0.6828, 0.9483, 0.6725], ["O", 0.987, 0.6215, 0.9278], ["Ge", 0.991, 0.1832, 0.7279], ["O", 0.0127, 0.588, 0.679], ["Ge", 0.6062, 0.3706, 0.5018], ["O", 0.2755, 0.3385, 0.7524], ["O", 0.3574, 0.6104, 0.5414], ["Si", 0.4023, 0.8563, 0.1095], ["Si", 0.2449, 0.2263, 0.3027], ["O", 0.3342, 0.2746, 0.2245], ["Si", 0.6473, 0.7011, 0.732], ["Si", 0.0008, 0.6296, 0.2601], ["Si", 0.3703, 0.5228, 0.9676], ["O", 0.4775, 0.3798, 0.1284], ["O", 0.8008, 0.8211, 0.4119], ["O", 0.964, 0.0958, 0.2934], ["Si", 0.5392, 0.4951, 0.1456], ["O", 0.3213, 0.1771, 0.4029], ["O", 0.6361, 0.0598, 0.0774], ["O", 0.2032, 0.7165, 0.9967], ["O", 0.1511, 0.7512, 0.638], ["Si", 0.9672, 0.9543, 0.0203], ["O", 0.5716, 0.5027, 0.5413], ["Si", 0.3102, 0.7365, 0.9186], ["O", 0.5161, 0.5618, 0.2582], ["O", 0.0448, 0.3038, 0.6752], ["O", 0.5217, 0.1252, 0.2362], ["O", 0.6468, 0.8318, 0.7151], ["Si", 0.4428, 0.2033, 0.4637], ["Si", 0.8415, 0.0425, 0.8263], ["Si", 0.0243, 0.7172, 0.6715], ["Si", 0.7407, 0.9377, 0.4353], ["O", 0.8374, 0.0293, 0.4499], ["Si", 0.1627, 0.4053, 0.0409], ["O", 0.4743, 0.5643, 0.0494], ["O", 0.2692, 0.857, 0.1502], ["O", 0.9553, 0.0095, 0.9025], ["O", 0.285, 0.7988, 0.8092], ["Si", 0.7059, 0.7458, 0.9559], ["O", 0.8605, 0.166, 0.7877], ["Si", 0.0688, 0.408, 0.2787], ["Si", 0.9631, 0.748, 0.9048], ["Si", 0.3446, 0.733, 0.4924], ["O", 0.5294, 0.6562, 0.6759], ["O", 0.6321, 0.686, 0.8605], ["O", 0.839, 0.9551, 0.0698], ["O", 0.3544, 0.8128, 0.5995], ["O", 0.1245, 0.9335, 0.2908], ["Si", 0.2529, 0.8293, 0.6871], ["Ge", 0.8621, 0.3678, 0.4419], ["O", 0.6533, 0.2799, 0.6059], ["Si", 0.4684, 0.5569, 0.6124], ["O", 0.0202, 0.8702, 0.4531], ["O", 0.4149, 0.417, 0.9006], ["O", 0.4871, 0.7878, 0.1937], ["O", 0.8526, 0.4836, 0.0083], ["O", 0.9251, 0.7494, 0.5798], ["O", 0.0492, 0.0156, 0.1078], ["Si", 0.9277, 0.7779, 0.4544], ["O", 0.156, 0.3236, 0.3423], ["O", 0.4411, 0.1838, 0.0509], ["O", 0.2292, 0.783, 0.4234], ["Si", 0.7127, 0.9752, 0.0098], ["Si", 0.7881, 0.5551, 0.101], ["O", 0.0947, 0.5343, 0.2948], ["O", 0.9395, 0.398, 0.3283], ["Ge", 0.4357, 0.6842, 0.2694], ["O", 0.3503, 0.6156, 0.8804], ["O", 0.0063, 0.7752, 0.7878], ["O", 0.1754, 0.1318, 0.2409], ["O", 0.865, 0.4477, 0.5621], ["O", 0.0101, 0.0752, 0.6329], ["Si", 0.077, 0.0436, 0.2341], ["Ge", 0.2013, 0.7329, 0.1379], ["O", 0.4327, 0.9796, 0.1021], ["Si", 0.1776, 0.2564, 0.7187], ["Ge", 0.5606, 0.1929, 0.6711], ["Si", 0.8644, 0.1301, 0.3768], ["Si", 0.6216, 0.098, 0.3252], ["O", 0.6091, 0.0616, 0.7042], ["O", 0.8866, 0.4642, 0.8019], ["O", 0.8247, 0.7756, 0.9006], ["O", 0.6548, 0.9697, 0.3334], ["Si", 0.3791, 0.2895, 0.1061], ["O", 0.6801, 0.4864, 0.1373], ["O", 0.2122, 0.9545, 0.6986], ["Si", 0.948, 0.4965, 0.9183], ["O", 0.6721, 0.9356, 0.544], ["O", 0.2517, 0.505, 0.0334], ["O", 0.0892, 0.3898, 0.1491], ["O", 0.4349, 0.1814, 0.5897], ["O", 0.5053, 0.2718, 0.7778], ["Ge", 0.1585, 0.0491, 0.6076], ["O", 0.7129, 0.3765, 0.407], ["O", 0.2594, 0.3067, 0.0311], ["O", 0.8153, 0.9663, 0.7208], ["O", 0.9013, 0.2306, 0.4569], ["Si", 0.5061, 0.0855, 0.1126], ["O", 0.4073, 0.7996, 0.9905], ["O", 0.1236, 0.1818, 0.8113], ["Si", 0.4092, 0.3722, 0.7774], ["O", 0.7297, 0.0354, 0.8986], ["O", 0.1931, 0.9957, 0.4819], ["O", 0.5593, 0.1314, 0.4351], ["O", 0.0639, 0.7145, 0.1862], ["O", 0.7328, 0.6685, 0.056], ["O", 0.0145, 0.8313, 0.9967], ["O", 0.0631, 0.4186, 0.9444]]}, "run_times": ["r²SCAN and HSE06 on the channel's crystal in our DFT code (8 atoms): 8 s on 16 vCPUs (Intel Xeon).", "melt, quench and vibrations of the glass with PET-MAD, 6 runs (120 atoms): 2,476 to 2,564 s each on 4 vCPUs (AMD EPYC).", "r²SCAN relaxation of the glass in our DFT code, 5 runs (120 atoms): 98 to 581 s each on 16 vCPUs (AMD EPYC, Intel Xeon).", "levels of the glass in our DFT code, once with HSE06 and twice with dielectric-dependent PBE0, 5 runs (120 atoms): 268 to 457 s each on 16 vCPUs (AMD EPYC, Intel Xeon).", "r²SCAN relaxation of the glass in our DFT code, with no result: 325 s on 16 vCPUs (AMD EPYC).", "melt and quench of the insulator on the channel with PET-MAD, 10 runs (285 atoms): 797 to 1,622 s each on 16 vCPUs (AMD EPYC, Intel Xeon).", "r²SCAN relaxation of the stack in our DFT code, 10 runs (381 atoms): 174 to 792 s each on 16 vCPUs (AMD EPYC, Intel Xeon)."]}